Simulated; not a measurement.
{"formula": "Sr3Au8Ga3", "space_group": "C2/m", "property": "Mössbauer parameters", "of": {"nucleus": "197Au"}, "method": {"name": "r²SCAN", "program": "dft", "known_error": "Those of linear gold(I) were 11 to 38% too small, and those of square-planar gold(III) up to 1.9 mm/s off, most of all where the measured one is near zero."}, "notes": ["Spin–orbit coupling is left out, which can move the gradients at and beside Au. In our tests it moved some heavy elements' by next to nothing, and Bi's in Bi₂Se₃ by over half.", "The line was fitted to shifts from −1.47 to +2.45 mm/s, so one outside that range may be further off."], "values": {"sites": {"Au1": {"isomer_shift_mm_per_s": null, "quadrupole_splitting_mm_per_s": 2.87, "Vzz_1e21_V_per_m2": 26.5, "asymmetry": 0.36, "Vzz_axis": "at 86° to its shortest bond (to Ga)"}, "Au2": {"isomer_shift_mm_per_s": null, "quadrupole_splitting_mm_per_s": 2.62, "Vzz_1e21_V_per_m2": 23.3, "asymmetry": 0.6, "Vzz_axis": "at 71° to its shortest bond (to Ga)"}, "Au3": {"isomer_shift_mm_per_s": null, "quadrupole_splitting_mm_per_s": 3.35, "Vzz_1e21_V_per_m2": 29.8, "asymmetry": 0.62, "Vzz_axis": "at 80° to its shortest bond (to Ga)"}, "Au4": {"isomer_shift_mm_per_s": null, "quadrupole_splitting_mm_per_s": 1.62, "Vzz_1e21_V_per_m2": 15.2, "asymmetry": 0.09, "Vzz_axis": "along c"}}}, "structure": {"cell": {"a": 16.811, "b": 4.596, "c": 9.197, "beta": 121.48}, "sites": [["Sr", "2a", 0, 0, 0], ["Sr", "4i", 0.2936, 0, 0.3304], ["Au", "4i", 0.1134, 0, 0.3931], ["Au", "4i", 0.1403, 0, 0.8452], ["Au", "4i", 0.3567, 0, 0.7492], ["Au", "4i", 0.4849, 0, 0.307], ["Ga", "2c", 0, 0, 0.5], ["Ga", "4i", 0.3256, 0, 0.9929]], "relaxed_in": "r²SCAN", "starting_structure": "a calculated one from the Alexandria database"}, "ground_state": {"method": "r²SCAN", "program": "dft", "energy_above_hull_meV_per_atom": 24, "magnetic_order": "none"}, "notes_on_the_results": {"notes": ["The parameters are for atoms at rest. Velocities are for the γ ray of 77.3 keV. The splitting has the sign of eQVzz, for the ground level's tabulated quadrupole moment Q of +547 mb (Stone, IAEA, INDC(NDS)-0833, 2021). A site's number counts its element's sites in the structure's order.", "At Au1 the isomer shift comes out as +4.76 mm/s.", "At Au2 the isomer shift comes out as +4.16 mm/s.", "At Au3 the isomer shift comes out as +4.76 mm/s.", "At Au4 the isomer shift comes out as +1.79 mm/s.", "By Löwdin's projections in the DFT code, Au1's d orbitals hold 9.68 electrons, and dxy + dx²−y² − (dxz + dyz)/2 − dz² is −0.04, with z along the axis of Vzz; Au2's d orbitals hold 9.62 electrons, and dxy + dx²−y² − (dxz + dyz)/2 − dz² is −0.05, with z along the axis of Vzz; Au3's d orbitals hold 9.68 electrons, and dxy + dx²−y² − (dxz + dyz)/2 − dz² is −0.04, with z along the axis of Vzz. These counts move charge from anions to cations, so they compare only between sites with like neighbours, and to about 0.03 electron. A positive imbalance makes Vzz more positive, but uneven p orbitals, which aren't counted, often outweigh it.", "The isomer shift is against a source in Pt, from the density at the nucleus by a straight line that is fitted to the measured shifts of 12 sites. It misses those by nearly a fifth of their range, so the shift isn't given as a value."]}, "run_times": {"this_property": ["r²SCAN single point with electric field gradients (14 atoms, 675 k-points): 64 s on 16 vCPUs (Intel Xeon).", "r²SCAN single point with electric field gradients on a coarser k-mesh as a check (14 atoms, 324 k-points): 99 s on 4 vCPUs (Intel Xeon).", "r²SCAN single point (14 atoms, 324 k-points): 19 s on 16 vCPUs (AMD EPYC).", "Together these used 29 vCPU-minutes."]}}